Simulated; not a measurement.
{"what": "The least recoil energy that knocks MoO off a surface, as in sputtering and in the ion step of plasma atomic layer etching", "surface": "bare α-MoO₃(010)", "kick": "It's given to the group MoO, led by its Mo, along the outward normal. All its atoms get the same velocity, whereas a real collision usually hits one. Of a recoil of the Mo alone, only 86% would be the motion of the group as a whole, so its threshold could be quite different.", "series": "Other records change the material, its ending, the modifier, its coverage, the kicked atoms or the angle.", "method": "Born–Oppenheimer molecular dynamics in plane-wave PAW DFT, with r²SCAN in VASP, a cutoff of 400 eV and no dipole correction. It has Γ alone, Gaussian smearing of 0.08 eV, whose free energy it follows, and the PAW files Mo and O.", "search": "The kicked atoms are given one common velocity, and the rest start still, at 0 K. Velocity Verlet moves them on VASP's forces, with no thermostat and a time step that keeps each move under about 0.1 Å. As bonds stretch, the electrons are solved again from spin-polarised starts, and a lower state is taken. A trial near the threshold then goes back to about where that state became the lower. The energy that it still gains is added to the outward motion of the kicked atoms and their ligands. A trial ends once the leading atom has turned back, or has come clear, with whatever it carries, by 2.5 Å more than the covalent radii's sum and at least 4 Å, or by 0.8 Å less once it's over the whole slab and pulled by under 0.2 eV/Å. One that does neither in 1.6 ps or 700 steps, or that nears the slab's next image, counts as not leaving. One that is clear counts as leaving if it has energy to spare. That is its kinetic energy along the normal, less the binding that remains and the numerical drift of the total energy, of which a hot molecule, or one with atoms that weren't kicked, is charged only its rise's share. The binding comes from the slab and the fragment calculated apart, each neutral and as it stands. Kicks are tried until one that takes it off and one that doesn't lie within 6%. That assumes that a stronger kick never does less, which can fail where the atom runs into others or can take them with it. Where that seemed likely, a weaker kick was tried too.", "limits": "This is one site and one direction, and counts only the first flight. What leaves is taken to be neutral, and the electrons stay in their lowest state that was found. Their total spin is free to change, which a real flight may be too quick for, and would then cost more. There are no vibrations, which would spread the threshold, and no spin–orbit coupling, which would lower it for a heavy open-shell atom. It isn't the ion energy at which sputtering begins, since an ion passes on only part of its energy, and that has to be turned outwards.", "check_against_measurements": "Three thresholds in r²SCAN were checked against electron-beam damage. A threshold's largest part is the energy to free an atom, which was checked by 24 elements' cohesive energies, without zero-point or spin–orbit terms. In r²SCAN those are a mean of 0.36 eV (6%) off, and the differences between elements 0.51 eV (25%), of which 94% have the right sign. The three thresholds meet the marks that were set beforehand, and those differences miss theirs, of 20%. Neither check has a surface of this sort, so it's unchecked.", "slab": "Mo₁₈O₅₄, over 129 Å². The slab was cut from the bulk crystal, with one double layer of octahedra, of which the lower Mo and two in three of their O are held. The face's indices are those of the setting Pbnm. The slab is one sheet, which is too thin for a step that removes Mo. Its lattice is r²SCAN+rVV10's, from our DFT code. Its free atoms were relaxed in r²SCAN in VASP, to a largest force of 0.03 eV/Å.", "threshold_in_r²SCAN": {"eV": 22.1, "between_eV": [22.02, 22.95], "found": "where the spare energy vanishes, by interpolation", "the_Mo_leaves_just_above_it_as": "MoO₂"}, "doubts": ["Some of these results are doubtful; see the notes after them."], "the_kicked_atoms": {"about": "In r²SCAN, before the kick. Bonds are judged by distance, up to 1.25 times the covalent radii's sum, but none is counted between a compound's cations, and only one for an H on a non-metal. Bader's charges scatter by about 0.1 e between like atoms.", "kicked_mass_Da": 111.9, "depth_of_the_Mo_under_the_highest_atom_Å": 1.68, "bonds_to_the_rest_Å": {"Mo–O": [1.77, 1.94, 1.94, 2.17, 2.43]}, "bonds_within_the_group_Å": {"Mo–O": [1.69]}, "Bader_charges_e": {"the_kicked_Mo": 2.46, "the_whole_group": 1.86, "mean_of_the_atoms_that_hold_it": {"O": -0.95}}, "the_slab's_gap_on_these_k_points_eV": 2.36}, "frozen_removal_energy": {"about": "The energy to take the kicked atoms far away with every atom frozen, theirs and the slab's, as single points on the r²SCAN structure. The slab and the free atoms are each neutral, and each the lowest that a few starting spins led to. The other methods start from r²SCAN's electronic states, and only rVV10 has long-range dispersion. Nothing relaxes, so it's more than a desorption energy.", "eV": {"r²SCAN": 17.08, "r²SCAN+rVV10": 17.42, "PBEsol": 18.02, "RPBE": 15.71, "HSE06": 16.36}, "the_methods": "agree that it costs energy", "spread_eV": 2.32, "spread_%_of_r²SCAN's": 13.6, "moments_in_r²SCAN_μB": {"free MoO": 4, "the slab that is left": 4.0}}, "trials_in_r²SCAN": [{"kick_eV": 20.03, "outcome": "the Mo turned back", "after_fs": 1297, "steps_calculated": 489, "highest_rise_of_the_group's_centre_Å": 6.67, "gained_by_changes_of_spin_state_eV": 0.05, "drift_of_the_total_energy_%_of_the_kick": 3.7}, {"kick_eV": 22.02, "outcome": "MoO₂ comes clear, but would fall back", "after_fs": 267, "steps_calculated": 142, "highest_rise_of_the_group's_centre_Å": 5.62, "kinetic_energy_along_the_normal_eV": 0.73, "binding_that_remains_eV": 0.69, "spare_eV": -0.12, "gained_by_changes_of_spin_state_eV": 0.02, "drift_of_the_total_energy_%_of_the_kick": 1.7}, {"kick_eV": 22.95, "outcome": "MoO₂ leaves", "after_fs": 153, "steps_calculated": 93, "highest_rise_of_the_group's_centre_Å": 5.11, "kinetic_energy_along_the_normal_eV": 3.85, "binding_that_remains_eV": 0.29, "spare_eV": 3.39, "gained_by_changes_of_spin_state_eV": 0.01, "drift_of_the_total_energy_%_of_the_kick": 1.2}, {"kick_eV": 24.21, "outcome": "MoO₂ leaves", "after_fs": 136, "steps_calculated": 81, "highest_rise_of_the_group's_centre_Å": 5.33, "kinetic_energy_along_the_normal_eV": 6.22, "binding_that_remains_eV": 0.55, "spare_eV": 5.5, "gained_by_changes_of_spin_state_eV": 0.07, "drift_of_the_total_energy_%_of_the_kick": 1.0}], "the_slowest_flight_that_left": {"about": "In r²SCAN, after the kick of 22.95 eV. The rise, the kinetic energy and the pull are along the normal, for the centre of mass of the kicked atoms with any ligands that hung on them, less any that have broken away. Their moment is that within the PAW spheres, which hold only part of it.", "columns": ["fs", "rise_Å", "kinetic_energy_eV", "the_cell's_potential_energy_eV", "pull_back_eV_per_Å", "moment_μB"], "rows": [[8.54, 0.53, 20.79, 1.95, 7.71, 0.0], [17.83, 1.05, 15.89, 5.27, 9.7, 0.57], [28.51, 1.56, 11.18, 7.68, 8.36, 0.78], [40.03, 2.03, 8.18, 9.41, 3.69, 0.15], [53.41, 2.5, 6.21, 10.62, 5.57, 0.61], [70.57, 3.02, 5.09, 13.09, -2.95, 0.75], [87.28, 3.54, 5.67, 13.01, 2.07, 0.92], [104.43, 4.04, 4.31, 14.09, 2.45, 0.99], [124.17, 4.53, 2.92, 15.53, 2.71, 1.58], [147.55, 5.01, 2.01, 14.66, 1.0, 1.45]], "hardest_pull_eV_per_Å": 10.27, "at_a_rise_of_Å": 0.88, "as_MoO₂_comes_clear": {"angle_from_the_normal_deg": 11, "kinetic_energy_of_its_sideways_motion_eV": 0.14, "kinetic_energy_of_its_rotation_and_vibration_eV": 1.62, "kinetic_energy_of_the_slab_eV": 3.27, "largest_move_of_an_atom_of_the_slab_Å": 2.59}}, "tests_of_the_method": {"The frozen removal energy in r²SCAN on a shifted 2×2 mesh": {"eV": 17.15, "difference_eV": 0.07, "difference_%": 0.4}}, "structure": {"about": "In Å, with atoms counted from 0.", "cell": [[11.036, 0.0, 0.0], [0.0, 11.71, 0.0], [0.0, 0.0, 20.2]], "symbols": ["O", "O", "O", "O", "O", "O", "O", "O", "O", "Mo", "Mo", "Mo", "Mo", "Mo", "Mo", "Mo", "Mo", "Mo", "O", "O", "O", "O", "O", "O", "O", "O", "O", "O", "O", "O", "O", "O", "O", "O", "O", "O", "O", "O", "O", "O", "O", "O", "O", "O", "O", "O", "O", "O", "O", "O", "O", "O", "O", "O", "Mo", "Mo", "Mo", "Mo", "Mo", "Mo", "Mo", "Mo", "Mo", "O", "O", "O", "O", "O", "O", "O", "O", "O"], "positions": [[2.754, 3.767, 2.0], [2.754, 7.671, 2.0], [2.754, 11.574, 2.0], [6.432, 3.767, 2.0], [6.432, 7.671, 2.0], [6.432, 11.574, 2.0], [10.11, 3.767, 2.0], [10.11, 7.671, 2.0], [10.11, 11.574, 2.0], [2.754, 3.602, 3.657], [2.754, 7.505, 3.657], [2.754, 11.408, 3.657], [6.432, 3.602, 3.657], [6.432, 7.505, 3.657], [6.432, 11.408, 3.657], [10.111, 3.602, 3.657], [10.111, 7.505, 3.657], [10.111, 11.408, 3.657], [2.754, 1.868, 3.876], [2.754, 5.771, 3.876], [2.754, 9.674, 3.876], [6.432, 1.868, 3.876], [6.432, 5.771, 3.876], [6.432, 9.674, 3.876], [10.111, 1.868, 3.876], [10.111, 5.771, 3.876], [10.111, 9.674, 3.876], [0.914, 11.715, 4.212], [0.914, 3.909, 4.212], [0.914, 7.812, 4.212], [4.593, 11.715, 4.212], [4.593, 3.909, 4.212], [4.593, 7.812, 4.212], [8.271, 11.715, 4.212], [8.271, 3.909, 4.212], [8.271, 7.812, 4.212], [2.754, 11.689, 6.082], [2.754, 3.882, 6.082], [2.754, 7.785, 6.082], [6.432, 11.689, 6.082], [6.432, 3.882, 6.082], [6.432, 7.785, 6.082], [10.111, 11.689, 6.082], [10.111, 3.882, 6.082], [10.111, 7.785, 6.082], [0.914, 2.024, 6.366], [0.914, 5.927, 6.365], [0.914, 9.83, 6.366], [4.593, 2.024, 6.366], [4.593, 5.927, 6.365], [4.592, 9.831, 6.366], [8.271, 2.024, 6.365], [8.271, 5.927, 6.365], [8.271, 9.831, 6.366], [0.916, 0.27, 6.628], [0.916, 4.173, 6.629], [0.915, 8.077, 6.629], [4.594, 0.27, 6.628], [4.594, 4.174, 6.628], [4.594, 8.077, 6.628], [8.273, 0.27, 6.628], [8.273, 4.173, 6.628], [8.273, 8.077, 6.629], [0.915, 0.144, 8.312], [0.915, 4.048, 8.312], [0.915, 7.949, 8.312], [4.593, 0.144, 8.312], [4.594, 4.047, 8.312], [4.593, 7.95, 8.312], [8.272, 0.144, 8.311], [8.272, 4.047, 8.311], [8.272, 7.95, 8.311]], "held_atoms": [0, 1, 2, 3, 4, 5, 6, 7, 8, 9, 10, 11, 12, 13, 14, 15, 16, 17, 18, 19, 20, 21, 22, 23, 24, 25, 26], "kicked_atoms": [54, 63], "direction_of_the_kick": [0, 0, 1], "moves_of_over_0.2_Å_by_the_end_of_the_trial_at_22.95_eV": {"O 27": [0.01, -0.06, -0.22], "O 29": [0.0, -0.05, -0.24], "O 36": [0.86, -0.27, 2.42], "O 38": [-0.17, 0.27, 0.2], "O 39": [0.05, 0.05, 0.3], "O 42": [-0.2, -0.01, 1.67], "O 44": [0.13, 0.35, 0.2], "O 45": [-0.27, -0.44, 5.72], "O 46": [-0.04, 0.23, -0.25], "O 47": [0.04, -0.07, 1.61], "O 48": [-0.31, -0.35, 0.03], "O 50": [0.0, 0.17, 0.26], "O 53": [-0.1, 0.16, 0.38], "Mo 54": [0.11, -0.4, 5.15], "Mo 55": [-0.01, 0.29, -0.17], "Mo 56": [-0.01, 0.14, 0.72], "Mo 57": [0.34, 0.01, 0.63], "Mo 60": [-0.03, 0.04, 0.75], "O 63": [-0.12, -1.34, 4.85], "O 64": [0.01, 0.6, -0.16], "O 65": [-0.02, -0.77, 0.41], "O 66": [0.19, 0.57, 0.7], "O 69": [-0.82, 0.42, 0.57], "O 71": [0.02, -0.25, -0.09]}}, "notes_on_the_results": {"doubts": ["The slab is too thin for a step that removes Mo."]}, "run_times": ["r²SCAN relaxation in VASP (72 atoms): 1,093 s on 16 vCPUs (Intel Xeon).", "single point in VASP (r²SCAN), 7 runs (69 to 72 atoms): 113 to 1,365 s each on 16 vCPUs (AMD EPYC, Intel Xeon).", "single points of a free atom or molecule in VASP, in several spin states (r²SCAN), 4 runs (2 to 3 atoms): 152 to 380 s each on 16 vCPUs (AMD EPYC, Intel Xeon).", "a leg of a r²SCAN trajectory in VASP, 30 runs (72 atoms): 987 to 5,875 s each on 16 vCPUs (AMD EPYC, Intel Xeon).", "single points in VASP (r²SCAN, r²SCAN+rVV10, PBEsol, RPBE), 2 runs (70 to 72 atoms): 174 to 667 s each on 16 vCPUs (AMD EPYC).", "single points of a free atom or molecule in VASP, in several spin states (r²SCAN, r²SCAN+rVV10, PBEsol, RPBE) (2 atoms): 479 s on 16 vCPUs (AMD EPYC).", "r²SCAN single point in VASP, with Bader's charges by critic2 (72 atoms): 171 s on 16 vCPUs (AMD EPYC).", "single points in VASP (r²SCAN, HSE06), 2 runs (70 to 72 atoms): 468 to 1,230 s each on 16 vCPUs (AMD EPYC).", "single points of a free atom or molecule in VASP, in several spin states (r²SCAN, HSE06) (2 atoms): 610 s on 16 vCPUs (AMD EPYC)."]}